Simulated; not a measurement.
{"formula": "HgSe", "space_group": "Fm-3m", "property": "surface energy and work function", "of": {"face": "(1 1 0)", "termination": "HgSe, with HgSe at 2.03 Å beneath it as cut"}, "method": {"name": "r²SCAN on a slab", "program": "dft", "known_error": "In our r²SCAN tests, work functions were 0.2 eV too low on average and up to 0.7 (37 faces of 16 crystals), and five elements' mean surface energies within 21% of measurement; compounds' are untested."}, "notes": ["The surface stress is rough: in our test on one face of a metal, it went from 0.8 to 1.9 N/m with the mesh and the thickness.", "The cut breaks 17.2 Hg–Se (2.87 Å) bonds per nm², for the two new faces together.", "The slab is bare and stoichiometric. A learned potential (PET-OMat) chose its cut and starting positions, from which r²SCAN relaxed it. A reconstruction may have been missed, and no other thickness was tried.", "The values leave out spin–orbit coupling.", "The remaining notes are on the crystal's structure and ground state.", "A real form can lie above another if it is made at high pressure or temperature. DFT can also misrank two forms, as r²SCAN puts rutile above anatase, and hcp Co above bcc."], "caution": "The crystal's structure or ground state is in some doubt; see the notes after the results.", "values": {"surface_energy_J_per_m2": 0.45, "work_function_eV": 5.26, "tensile_surface_stress_averaged_over_directions_N_per_m": 0.6, "outer_atoms_move_out_from_slab_middle_A": {"Hg": -0.2, "Se": 0.0}}, "structure": {"cell": {"a": 5.738}, "sites": [["Hg", "4a", 0, 0, 0], ["Se", "4b", 0.5, 0.5, 0.5]], "relaxed_in": "r²SCAN", "starting_structure": "a calculated one from the Materials Project", "slab": {"atoms": 16, "thickness_A": 16.2, "surface_cell": {"a": 4.06, "b": 5.74, "gamma": 90.0}}}, "ground_state": {"method": "r²SCAN", "program": "dft", "energy_above_hull_meV_per_atom": 144, "magnetic_order": "none"}, "notes_on_the_results": {"notes": ["Another cut of this face gives 0.32 J/m².", "The remaining notes are on the crystal's structure and ground state.", "The crystal lies 144 meV per atom above another structure of this formula, one from the Materials Project in space group P3_221.", "Another structure of this formula, a measured one (COD 9000047) in space group F-43m, lies 139 meV per atom below the crystal."]}, "run_times": {"this_property": ["The learned potential PET-OMat, first guess at the structure, which DFT may not use (2 atoms): 10 s on 4 vCPUs (Intel Xeon).", "The learned potential PET-OMat, screening and relaxations of candidate slabs, 4 runs (at most 112 atoms): from 33 s to 79 s (both of those: 1 face) on 16 vCPUs, summing to 3.9 min.", "r²SCAN relaxation in a fixed cell, 5 runs (cell with vacuum): from 12 s (10 atoms, 81 k-points, 5 steps) to 90 s (48 atoms, 21 k-points, 6 steps) on 16 vCPUs (AMD EPYC), summing to 4.0 min.", "r²SCAN single point, 4 runs: from 32 s (2 atoms, 4,508 k-points) to 76 s (4 atoms, 2,240 k-points) on 4 vCPUs (AMD EPYC), summing to 3.1 min.", "r²SCAN single point, 6 runs: from 19 s (16 atoms, 140 k-points, cell with vacuum) to 84 s (48 atoms, 50 k-points, cell with vacuum) on 16 vCPUs (AMD EPYC), summing to 4.6 min.", "Together these used 3.6 vCPU-hours.", "These runs were for 5 cuts of its faces together."]}}